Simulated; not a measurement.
{"formula": "PbGd2Br2", "space_group": "P-3m1", "property": "one free layer's structure and bands, and the energy to peel it off the crystal", "method": {"name": "r²SCAN+rVV10, with HSE06 for the gap that is marked so", "program": "dft", "known_error": "Layers with moments or a Hubbard U are all but untested against measurement, and in our tests of r²SCAN+rVV10 on others its exfoliation energies lay within the wide scatter of measurements for three crystals and 35% under the one measurement for a fourth, the gaps of 11 monolayers were on average a fifth narrower than tunnelling spectra give on a substrate (which itself narrows them), and the ionisation energies of three dichalcogenides were within 0.15 eV of the usual values on a substrate, so that with the narrow gaps their affinities came out 0.4 to 0.6 eV too large, while wide-gap BN's ionisation energy was 1.5 eV too small. Those tests were all without HSE06."}, "notes": ["The layer's other figures leave out spin–orbit coupling.", "The free layer keeps the order of spins that it has within the crystal, and no other was tried.", "The shortest contact between the crystal's layers is Br–Br.", "The layer was relaxed with about 14 Å of vacuum between its images, keeping its symmetry, and wasn't tested for distortions or unstable vibrations. Its cell is converged to about 0.3% by its stress, with any steps made between relaxations in fixed cells.", "The space group and the ground state are the bulk crystal's, as are the sizes of the errors in the later notes, though their warnings about the method hold for the layer too.", "The remaining notes are on the crystal's structure and ground state.", "Without spin–orbit coupling, the gap in r²SCAN+rVV10 of a compound of Pb, Bi or Po can be far wider than the real one, as it is in PbTe and Bi₂Te₃.", "With spin–orbit coupling a gap in r²SCAN+rVV10 is usually too narrow, so it needn't be nearer the real one than the gap without.", "r²SCAN+rVV10 can choose the wrong magnetic order, or give one to a crystal that really has none."], "caution": "Some of these results are doubtful; see the notes after them.", "structure": {"free_layer": {"layer_group_in_its_standard_setting": "p-3m1", "cell": {"a": 4.327, "b": 4.327, "gamma": 120.0}, "columns": ["element", "x", "y", "height_Å", "moment_within_its_sphere_μB"], "atoms": [["Pb", 0.0, 0.0, 0.0, 0.0], ["Gd", 0.3333, 0.6667, -1.778, -7.08], ["Gd", 0.6667, 0.3333, 1.778, 7.08], ["Br", 0.6667, 0.3333, -3.447, 0.01], ["Br", 0.3333, 0.6667, 3.447, -0.01]], "relaxed_in": "r²SCAN+rVV10"}, "bulk_crystal": {"cell": {"a": 4.34, "c": 9.833}, "sites": [["Pb", "1a", 0, 0, 0], ["Gd", "2d", "1/3", "2/3", 0.1804], ["Br", "2d", "1/3", "2/3", 0.6519]], "relaxed_in": "r²SCAN+rVV10", "starting_structure": "a calculated one from the Alexandria database"}}, "values": {"exfoliation_energy_meV_per_Å2": 13.0, "exfoliation_energy_meV_per_atom": 43, "layer_band_gap_eV": 0.25, "layer_gap_is_direct": false, "layer_least_direct_gap_eV": 0.69, "layer_valence_top_at": "Γ", "layer_conduction_bottom_at": "M", "layer_band_gap_hse06_eV": 0.35, "layer_band_gap_with_spin_orbit_eV": 0.0, "layer_ionisation_energy_eV": 4.05, "layer_electron_affinity_eV": 3.8, "layer_magnetic_order": "antiferromagnetic", "layer_thickness_between_outermost_nuclei_Å": 6.89, "layer_strain_when_freed_percent": -0.3, "layer_spacing_in_the_crystal_Å": 9.83, "shortest_contact_between_layers_Å": 3.9}, "ground_state": {"method": "r²SCAN+rVV10", "program": "dft", "energy_above_hull_meV_per_atom": 43, "magnetic_order": "antiferromagnetic"}, "notes_on_the_results": {"notes": ["Where the edges lie is less sure than the gap, since other valleys may come close.", "In HSE06, by the DFT code, at the same positions and without spin–orbit coupling, the layer's gap is 0.35 eV. The crystal's gap in HSE06 is 0.24 eV.", "In the DFT code's r²SCAN+rVV10, the layer's gap is none, or under 0.05 eV, with spin–orbit coupling and 0.25 eV without. The run with the coupling was started with the spins along the layer's normal. The coupling may have inverted the bands, which wasn't tested."]}, "run_times": {"this_property": ["r²SCAN+rVV10 single point, 6 runs (5 atoms, spin-polarised): from 15 s to 41 s (both of those: 196 k-points) on 4 vCPUs (Intel Xeon), summing to 2.4 min.", "r²SCAN+rVV10 single point (5 atoms, 196 k-points, spin-polarised): 22 s on 16 vCPUs (Intel Xeon).", "r²SCAN+rVV10 relaxation in a fixed cell, 3 runs (5 atoms, 49 k-points, spin-polarised, cell with vacuum, 4 steps): 22 to 33 s each on 4 vCPUs (Intel Xeon), summing to 81 s.", "r²SCAN+rVV10 single point with band energies, 2 runs (5 atoms, 49 k-points, bands at 72 k-points, spin-polarised, cell with vacuum): 22 to 27 s each on 16 vCPUs (Intel Xeon).", "r²SCAN+rVV10 single point with band energies, 3 runs (5 atoms, spin-polarised, cell with vacuum): from 20 s (36 k-points, bands at 10 k-points) to 48 s (49 k-points, bands at 33 k-points) on 4 vCPUs (Intel Xeon), summing to 1.8 min.", "HSE06 single point with band energies, 6 runs (5 atoms, spin-polarised): from 45 s (25 k-points, bands at 3 k-points, cell with vacuum) to 66 s (75 k-points, bands at 4 k-points) on 16 vCPUs (Intel Xeon), summing to 5.5 min.", "PBEsol+U single point, 4 runs (5 atoms, spin-polarised): from 7 s (36 k-points) to 9 s (16 k-points, cell with vacuum) on 4 vCPUs (Intel Xeon), summing to 32 s.", "PBEsol+U search for the lowest filling of the orbitals, 2 runs (5 atoms, spin-polarised, light settings): 11 s (16 k-points, cell with vacuum) and 12 s (36 k-points) on 4 vCPUs (Intel Xeon).", "r²SCAN+rVV10+SOC single point with band energies (5 atoms, 36 k-points, bands at 10 k-points, cell with vacuum): 13 s on 16 vCPUs (Intel Xeon).", "Together these used 2.3 vCPU-hours."]}}